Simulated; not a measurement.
{"formula": "PdMo6Te6", "space_group": "C2", "property": "relaxed structure and formation energy", "method": {"name": "r²SCAN+rVV10", "program": "dft", "known_error": "On layered crystals in our tests, it missed measured formation enthalpies by 0.08 eV per atom and volumes by 1.9% on average. Its competing phases and elements may have used any of our builds. Put on one zero, their energies agreed within 0.13 meV per atom in nine of ten, but about one magnetic run in fifty ended in another state."}, "notes": ["A learned potential took the relaxation's first steps, and DFT finished it. No distortion of lower symmetry was looked for, except any that an order of spins or orbitals brings, so the crystal may be unstable against one.", "The values with spin–orbit coupling rest on a further run, with no atom moved. All the others leave it out.", "The hull is built from a list of measured and predicted phases of these elements, in the same method. Most of those were relaxed by a learned potential and then loosely by DFT, which in a few left the potential's cell as it was.", "In our tests the cohesive energies of 22 transition metals missed by 0.4 eV per atom on average, and a compound carries its elements' errors in proportion.", "The states at the Fermi level are averaged over about 0.1 eV.", "A label such as Mo1 counts that element's sites, in the structure's order.", "The formation energy is relative to fcc Pd (ferromagnetic in r²SCAN+rVV10, unlike the real metal; the moments lower that metal by about 10 meV per Pd atom), bcc Mo and trigonal Te.", "Our list of phases has no other structure of this formula, so none was compared."], "values": {"formation_energy_eV_per_atom": -0.243, "energy_above_hull_meV_per_atom": 16, "cohesive_energy_eV_per_atom": 4.51, "band_gap_eV": 0.0, "states_at_fermi_level_per_eV_per_atom": 0.49, "unenhanced_sommerfeld_coefficient_mJ_per_K2_per_mol_of_atoms": 1.15, "density_g_per_cm3": 7.5, "volume_Å3_per_atom": 24.66, "magnetic_order": "none", "formation_energy_with_spin_orbit_eV_per_atom": -0.236, "band_gap_with_spin_orbit_eV": 0.0, "states_at_fermi_level_with_spin_orbit_per_eV_per_atom": 0.5, "dimensions_of_bonding": 2, "is_polar": true, "nearest_neighbours_Å": {"Mo–Mo": 2.63, "Pd–Te": 2.65, "Mo–Te": 2.77}, "neighbours": {"Pd": "4 Te (2 at 2.65 and 2 at 2.66 Å) and 4 Mo (2 at 3.23 and 2 at 3.34 Å)", "Mo1 and Mo2": "6 Mo at 2.63 to 2.77 Å, 4 Te at 2.79 to 2.92 Å and 1 Pd at 3.23 to 3.34 Å", "Mo3": "6 Mo (2 at 2.63, 2 at 2.76 and 2 at 2.77 Å) and 4 Te at 2.77 to 2.86 Å", "Te1 and Te3": "1 Pd at 2.65 to 2.66 Å and 4 Mo at 2.77 to 2.92 Å", "Te2": "4 Mo at 2.79 to 2.86 Å"}, "lowest_mixture_of_other_formulas": [{"formula": "Mo3Te4", "space_group": "R-3", "share_of_atoms": 0.718, "formation_energy_eV_per_atom": -0.291, "structure_is_from": "the Materials Project"}, {"formula": "Mo", "share_of_atoms": 0.154}, {"formula": "Pd3Te2", "space_group": "R32", "share_of_atoms": 0.128, "formation_energy_eV_per_atom": -0.389, "structure_is_from": "OQMD"}], "energy_above_that_mixture_meV_per_atom": 16}, "structure": {"cell": {"a": 17.397, "b": 4.584, "c": 9.495, "beta": 122.13}, "sites": [["Pd", "2a", 0, 0, 0], ["Mo", "4c", 0.1447, 0.7737, 0.9104], ["Mo", "4c", 0.2011, 0.2707, 0.098], ["Mo", "4c", 0.1943, 0.272, 0.8145], ["Te", "4c", 0.0281, 0.2895, 0.79], ["Te", "4c", 0.1304, 0.7728, 0.6029], ["Te", "4c", 0.1578, 0.7576, 0.2249]], "relaxed_in": "r²SCAN+rVV10", "before_relaxation": {"source": "a guess, made by putting other elements into another crystal's structure, and relaxing or resizing it with learned potentials", "space_group": "C2", "cell": {"a": 17.162, "b": 4.626, "c": 9.768, "beta": 119.77}, "sites": [["Pd", "2a", 0, 0, 0], ["Mo", "4c", 0.1452, 0.7512, 0.9124], ["Mo", "4c", 0.195, 0.2484, 0.0887], ["Mo", "4c", 0.2, 0.2501, 0.8232], ["Te", "4c", 0.03, 0.2662, 0.7895], ["Te", "4c", 0.1434, 0.7511, 0.6248], ["Te", "4c", 0.1493, 0.7347, 0.2108]]}}, "notes_on_the_results": {"notes": ["Through its 4 Te, Pd shares edges with 4 Mo, and corners with 8 Mo. Through their 4 Te, Mo1 and Mo2 each share edges with 1 Pd and 4 Mo, and corners with 1 Pd and 4 Mo (Mo–Te–Mo 55 to 106°). Through its 4 Te, Mo3 shares edges with 4 Mo, and corners with 2 Pd and 4 Mo (Mo–Te–Mo 55 to 107°).", "The strongest bonds, judged by their lengths, form layers, and the shortest contact between those is Te–Te at 3.87 Å.", "No lower state came from starting with parallel spins."]}, "run_times": {"relaxation_and_ground_state": ["The learned potential PET-MAD, first guess at the structure, which DFT may not use (13 atoms): 14 s on 4 vCPUs (Intel Xeon).", "r²SCAN+rVV10 single point (13 atoms, 36 k-points, spin-polarised): 36 s on 4 vCPUs (AMD EPYC).", "r²SCAN+rVV10 single point, 3 runs (13 atoms, 120 k-points, light settings): from 11 s to 20 s (spin-polarised) on 16 vCPUs (AMD EPYC), summing to 50 s.", "r²SCAN+rVV10 relaxation, 2 runs (13 atoms): 38 s (120 k-points, 9 steps) and 43 s (288 k-points, 5 steps) on 16 vCPUs (AMD EPYC).", "r²SCAN+rVV10 single point with band energies (13 atoms, 135 k-points, bands at 218 k-points): 45 s on 16 vCPUs (AMD EPYC).", "r²SCAN+rVV10 single point with density of states (13 atoms, 81 k-points, 648-point k-mesh for the density of states): 32 s on 16 vCPUs (AMD EPYC).", "r²SCAN+rVV10+SOC single point with density of states (13 atoms, 81 k-points, 648-point k-mesh for the density of states): 83 s on 16 vCPUs (AMD EPYC).", "Together these used 81 vCPU-minutes."]}}